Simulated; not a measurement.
{"formula": "Ca2AgAu", "space_group": "Pmc2_1", "property": "optical response and colour of a metal", "method": {"name": "r²SCAN", "program": "dft", "known_error": "In our tests on 21 metals, its reflectance near 633 nm missed the measured one by 4 percentage points in the median, but by 19 to 28 in copper, TiN and AuAl₂, and in an earlier test by 38 in VN."}, "notes": ["The spectrum is that of independent particles, without local fields or spin–orbit coupling. The free electrons' damping isn't calculated, but taken as 0.1 eV. The transitions between bands are smeared by 0.1 eV, and their lifetimes, which would smooth peaks and dips, are left out.", "A reflectance is a flat surface's at normal incidence, and the colour is that of its mirror reflection in daylight. They and ε are means over polarisations. The film is free-standing and has that mean ε, and the sunlight is AM1.5G. The sphere is far smaller than the wavelength, and a value for a range is a mean over photon energy.", "r²SCAN puts the filled d bands of Ag and Au too high, so any transitions from them begin too low, in a true metal by some tenths of an eV.", "The lowest plasmon is taken as the first energy at which ε₁ rises through zero with an ε₂ under 2, or under 5 if that zero is sharp. The strongest peak of energy loss can lie far higher. Over 8 eV ε₁ often grazes zero, so the plasmon can be many eV wide, and another zero could have counted. Its energy hasn't been tested against measurement."], "caution": "The crystal's structure or ground state is in some doubt; see the notes after the results.", "values": {"unscreened_plasma_energy_of_free_electrons_eV": 4.17, "least_unscreened_plasma_energy_over_polarisations_eV": 3.49, "polarisation_of_plasmon_and_onset": "along a", "lowest_plasmon_eV": 8.39, "interband_onset_eV": null, "reflectance_percent": {"450 nm": 58, "550 nm": 60, "633 nm": 63, "650 nm": 64}, "permittivity_at_633_nm": {"ε1": -7.0, "ε2": 8.7}, "interband_ε2": {"0.5 eV": 56, "0.75 eV": 47, "1 eV": 37, "1.25 eV": 22, "1.5 eV": 13, "2 eV": 8.5, "3 eV": 4.3, "5 eV": 3.9}, "plasmonic_quality_−ε1/ε2_at_633_nm": 0.81, "colour_CIELAB": {"L*": 82, "a*": 1, "b*": 2, "C*": 2}, "sunlight_absorbed_by_an_opaque_piece_percent": 32, "daylight_through_a_10_nm_film_percent": 42, "width_of_hyperbolic_range_eV": 0.0, "absorption_of_a_small_sphere_in_water_um2_per_um3": {"400 to 700 nm": 38, "700 to 1350 nm": 5.4}, "mean_interband_ε2_from_800_to_2500_nm": 34}, "structure": {"cell": {"a": 4.611, "b": 5.919, "c": 7.569}, "sites": [["Ca", "2a", 0, 0.1085, 0], ["Ca", "2b", 0.5, 0.3777, 0.361], ["Ag", "2a", 0, 0.3899, 0.6457], ["Au", "2b", 0.5, 0.1177, 0.7202]], "relaxed_in": "r²SCAN", "starting_structure": "a calculated one from the Open Quantum Materials Database"}, "ground_state": {"method": "r²SCAN", "program": "dft", "energy_above_hull_meV_per_atom": 0, "magnetic_order": "none"}, "notes_on_the_results": {"notes": ["The free electrons' plasma energy is 4.17 eV (4.6 along a, 3.5 along b and 4.3 along c). The plasmon is given for light polarised along a, where the crystal conducts best. That polarisation's ε₁ first rises through zero at 3.95 eV, but with an ε₂ of 2.8 that is too damped to count as a plasmon. With such a loss a zero counts only if its width is under a fifth of its energy, and this one's width is 1.60 eV. The lowest zero that is sharp, or has little loss, is the plasmon at 8.39 eV. By axis, the lowest plasmons are: none under 8 eV (a zero at 3.95 eV is too damped) along a, none under 8 eV (a zero at 4.18 eV is too damped) along b and 3.91 eV along c.", "Up to 8 eV, the mean ε₂ of the transitions between bands has a local peak of 4.3 at 6.4 eV. For light polarised along a, the ε₂ of the transitions between bands is already over 1 at 0.3 eV, the lowest energy that is looked at, so no onset is given. A clear window, in which it stays under 1 just above the plasmon, is looked for only where the plasmon lies under 5 eV.", "At 633 nm, by axis, ε is −10 + 6.9i along a, −6.5 + 7.8i along b and −4.4 + 11i along c. Depending on the polarisation, it reflects 73% along a, 61% along b and 54% along c, a contrast of 19 points.", "Between 0.5 and 5 eV, a small sphere of it in water absorbs with its most prominent peak at 3.44 eV, where its cross-section for each volume is 108 μm² per μm³ and ε is −2.5 + 2.6i for the polarisation that absorbs most. The sphere's plasmon needs ε₁ near −3.5 and a small ε₂.", "From 4.56 eV to 5.44 eV, ε₁ is negative for one polarisation and positive for another, and that is the widest of several such stretches. But to count as hyperbolic it has to be larger in size than ε₂ in both, and no such range is 0.05 eV wide. Within that stretch it comes nearest at 4.76 eV, where ε is −0.14 + 3.6i along a, 1.6 + 3.5i along b and 1.5 + 3.9i along c.", "The remaining notes are on the crystal's structure and ground state.", "Learned potentials relaxed some other structures of this formula and put them higher, and DFT didn't calculate them, so one may still be lower."]}, "run_times": {"this_property": ["r²SCAN single point with independent-particle optics (8 atoms, 280 k-points, 78 empty bands): 41 min on 4 vCPUs (AMD EPYC)."]}}